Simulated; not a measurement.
{"formula": "Mn5Ir", "space_group": "Amm2", "property": "Bader charges", "method": {"name": "r²SCAN, with Bader's analysis of the density", "program": "our DFT code", "known_error": "In our tests on over 100 crystals, our DFT code's and VASP's mean charges of an element differed by 0.01 e in the median, and by about 0.3 e at most, in perchlorates, where our DFT code's match a calculation with all the electrons."}, "notes": ["Sites are numbered by element in the order of the structure's list, and are given only where an element's atoms differ by 0.05 e or more.", "A Bader charge is not an oxidation state: in a salt it's usually smaller, and in an alloy it also counts how the atoms share the space.", "Our own script averages the atoms' charges, and gives any maximum of the density on a bond between two like atoms of a non-metal or metalloid to those atoms.", "Electrons between the atoms, as in an electride, count as an atom's unless the density has a maximum there.", "The values leave out spin–orbit coupling.", "The remaining notes are on the crystal's structure and ground state.", "A non-collinear magnetic order, of which none was calculated, may be lower.", "r²SCAN can give a metal moments that are too large, or that the real one lacks, and can choose the wrong order.", "r²SCAN's large moments on Mn made several metals' volumes over 5% too large in our tests."], "caution": "The crystal's structure or ground state is in some doubt; see the notes after the results.", "structure": {"cell": {"a": 4.429, "b": 8.331, "c": 4.619}, "sites": [["Mn", "2a", 0, 0, 0], ["Mn", "4d", 0, 0.1651, 0.4677], ["Mn", "4e", 0.5, 0.1701, 0.8465], ["Ir", "2b", 0.5, 0, 0.3502]], "relaxed_in": "r²SCAN", "starting_structure": "a calculated one from the Alexandria database"}, "values": {"mean_charges_e": {"Mn": 0.33, "Ir": -1.66}, "charges_of_unlike_sites_e": {"Mn1": 0.29, "Mn2": 0.27, "Mn3": 0.41}, "mean_basin_volumes_Å3": {"Mn": 12.7, "Ir": 21.6}}, "ground_state": {"method": "r²SCAN", "program": "our DFT code", "energy_above_hull_meV_per_atom": 29, "magnetic_order": "antiferromagnetic"}, "notes_on_the_results": {"notes": ["The remaining notes are on the crystal's structure and ground state.", "The crystal's relaxation began in space group P-62m with 6 atoms in the primitive cell, and didn't keep that symmetry.", "Another structure of this formula, one from Alexandria in space group Cmmm, lies 17 meV per atom below the crystal."]}, "run_times": {"this_property": ["Our DFT code, r²SCAN single point with Bader charges (12 atoms, 600 k-points, spin-polarised): 44 s on 16 vCPUs (AMD EPYC)."]}}